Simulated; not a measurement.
{"material": "I4₁md TaP(103) on Pbcn Mo₂C(111)", "family": "joints between two conductors", "design": {"substrate": "Mo2C", "film": "TaP", "fit": 1}, "method": "One abrupt interface between two stoichiometric slabs in vacuum, at 0 K, with the film strained to the substrate. Indices are on the axes of each space group's standard setting. Each crystal was relaxed beforehand in r²SCAN+rVV10 in VASP. The learned potential PET-MAD ranked its faces and endings, and with D3 chose the arrangement, and but for magnetic metals and some other magnets set the film's thinning and inner displacements and each slab's far face, which DFT holds as they are. r²SCAN+rVV10 in our DFT code (PAW, 480 eV, dipole correction) relaxed up to 6 Å on each side of the interface, and the same atoms of each slab alone, for up to three pairs of endings. The values are those of the pair with the highest work of separation less the cost of its two cuts, which is the potential's less what the bare slabs gain in DFT.", "check_against_measurements": {"summary": "The works were compared with published values for 30 pairs. The 6 pairs of solid elements, whose values rest on estimated surface energies, were 0.27 J/m² off (root mean square), but the 24 of a metal on a carbide, nitride or boride, mostly measured as liquid drops and then raised by 28% (the median by which the solid metals' calculated surface energies exceed their liquids' measured surface tensions), were 1.3 J/m² too high on average, and their differences hardly beat predicting none (1.15 against 1.26 J/m²). The work functions of 41 faces, nearly all of elements, were 0.31 eV off, and 0.11 eV too low on average. Works between other compounds, and the distance, are unchecked. About a fifth of the library was added after this comparison: most of its magnets, ordered alloys and semimetals, every crystal of over 24 atoms, and those with Pr, Nd or a noble gas.", "properties": {"work of separation": {"bar": "missed, with an error in a change of 1.18 J/m², against a bar of 0.45 and 1.44 for predicting no change", "least_change_taken_as_resolved": "1.45 J/m²"}, "contact potential": {"bar": "missed, with an error in a change of 0.41 eV, against a bar of 0.30 and 0.82 for predicting no change", "least_change_taken_as_resolved": "0.45 eV"}}}, "warnings": ["Nothing tests how far the two crystals would react in time, or whether this interface could be grown. Other faces, endings or oxygen contents can give very different values."], "caution": "Some of these results are doubtful; see the notes after them.", "substrate": {"formula": "Mo2C", "space_group": "Pbcn", "lattice_lengths_A": [4.721, 6.046, 5.207], "face": "(111)", "cells_in_the_ending": 1, "outer_planes_before_relaxing": "Mo₂, Mo₂ at 0.9 Å, MoC₂ at 1.3 Å, MoC₂ at 2.0 Å", "on_the_relaxed_bare_face": "each element's outermost atom lies at a depth of 0.0 Å for Mo and 0.9 Å for C", "bare_work_function_eV": 4.14}, "film": {"formula": "TaP", "space_group": "I4_1md", "lattice_lengths_A": [3.318, 3.318, 11.35], "face": "(103)", "cells_in_the_ending": 1, "outer_planes_before_relaxing": "P, TaP at 0.6 Å, Ta at 1.2 Å, P at 2.5 Å", "on_the_relaxed_bare_face": "each element's outermost atom lies at a depth of 0.0 Å for P and 0.8 Å for Ta", "note": "The lattice lengths are the unstrained crystal's, and the bare levels the strained film's.", "bare_work_function_eV": 4.91}, "fit": "4 cells of TaP(103) on 2 of Mo₂C(111), with [31-1] along [1-10], in 98.2 Å² and 176 atoms; the film is strained by +2.8% and −4.7% in the plane and +1.1% along its normal", "values": {"work_of_separation_J_per_m2": 3.55, "shortest_distance_across_A": 2.33, "contact_potential_eV": 0.77}, "standard_errors": {}, "definitions": {"work_of_separation_J_per_m2": "The energy to part the interface into two relaxed slabs, with the film still strained.", "shortest_distance_across_A": "The shortest distance between an atom of the substrate and one of the film.", "contact_potential_eV": "The film's work function less the substrate's, on the bare faces that join."}, "search": ["the learned potential PET-MAD, with D3's dispersion, relaxed 48 placings of 3 pairs of endings, and has a work of separation of 3.50 J/m² for this one", "Mo₂C ends, before relaxing and in one cell of its face, in Mo₂, Mo₂ at 0.9 Å, MoC₂ at 1.3 Å, MoC₂ at 2.0 Å", "TaP ends, before relaxing and in one cell of its face, in P, TaP at 0.6 Å, Ta at 1.2 Å, P at 2.5 Å"], "other_endings": ["in the same DFT with Mo₂C ending in Mo, Mo₂ at 0.6 Å, MoC₂ at 1.1 Å, MoC₂ at 1.7 Å (the cut goes through a plane of Mo₂, and leaves it partly filled, with Mo), which ranks 0.37 J/m² behind: contact potential +0.91 eV and work of separation 3.14 J/m², with a bare work function of 4.00 eV for Mo₂C and P–Mo nearest across (its joined cell's furthest atom, of Mo, moved 0.44 Å)", "in the same DFT with Mo₂C ending in Mo₂, MoC₂ at 0.6 Å, MoC₂ at 1.2 Å, Mo₂ at 1.6 Å, which ranks 0.64 J/m² behind: contact potential +0.69 eV and work of separation 2.91 J/m², with a bare work function of 4.21 eV for Mo₂C and Ta–C nearest across (its joined cell's furthest atom, of Mo, moved 0.45 Å)"], "bonding": "shortest distance across 2.33 Å (P–Mo, the film's atom first); contacts within 1.17 times their covalent radii and 0.7 Å of both atoms' shortest: P–Mo 14.3 per nm² at 2.33–2.66 Å, Ta–C 1.0 per nm² at 2.43 Å, Ta–Mo 5.1 per nm² at 2.68–3.03 Å", "structure": {"cell_A": [[-3.171, 6.985, 0.0], [-10.887, -6.985, 0.0], [0.0, 0.0, 38.4]], "symbols": "Mo Mo C C Mo Mo C C Mo Mo Mo Mo Mo Mo C C Mo Mo C C Mo Mo Mo Mo Mo Mo C C Mo Mo C C Mo Mo Mo Mo Mo Mo C C Mo Mo C C Mo Mo Mo Mo Mo Mo C C Mo Mo C C Mo Mo Mo Mo Mo Mo C C Mo Mo C C Mo Mo Mo Mo Mo Mo C C Mo Mo C C Mo Mo Mo Mo Mo Mo C C Mo Mo C C Mo Mo Mo Mo Ta Ta P P Ta Ta P P Ta Ta P P Ta Ta P P Ta Ta P P Ta Ta P P Ta Ta P P Ta Ta P P Ta Ta P P Ta Ta P P Ta Ta P P Ta Ta P P Ta Ta P P Ta Ta P P Ta Ta P P Ta Ta P P Ta Ta P P Ta Ta P P Ta Ta P P Ta Ta P P", "substrate_atoms": 96, "positions_from_the_learned_potential_A": [[-7.2, 2.31, 7.55], [-4.92, 0.3, 7.72], [-5.35, -3.13, 7.69], [-7.01, 0.19, 7.56], [-1.98, 0.1, 8.16], [-2.95, 5.19, 8.32], [-3.48, 1.61, 8.3], [-5.03, 5.01, 8.37], [-3.93, -1.96, 8.7], [-4.95, 2.99, 8.89], [-2.06, 2.69, 9.4], [-6.81, 0.82, 9.72], [-3.93, 0.56, 10.24], [-4.9, 5.61, 10.51], [-5.38, 2.01, 10.69], [-3.81, -1.52, 10.71], [-5.9, -1.68, 10.9], [-6.81, 3.43, 11.28], [-3.45, 6.79, 11.48], [-1.86, 3.28, 11.45], [-3.94, 3.18, 11.69], [-1.73, 1.25, 11.97], [-5.84, 0.94, 12.46], [-3.67, -0.92, 12.72], [-3.91, 5.77, 13.25], [-5.55, -3.16, 13.48], [-2.22, 0.18, 13.76], [-3.78, 3.69, 13.74], [-5.85, 3.55, 13.91], [-3.62, 1.66, 14.35], [-4.08, -1.96, 14.47], [-5.7, 1.54, 14.5], [-0.77, 1.37, 14.71], [-5.56, -0.53, 14.92], [-2.63, -0.85, 15.58], [-3.67, 4.3, 15.77], [-7.69, 3.95, 16.2], [-5.53, 1.98, 16.55], [-6.01, -1.56, 16.61], [-7.62, 1.89, 16.74], [-2.71, 1.71, 16.95], [-0.49, -0.08, 17.35], [-4.2, 3.16, 17.51], [-2.46, -0.35, 17.83], [-4.51, -0.47, 17.66], [-5.63, 4.48, 18.37], [-2.74, 4.22, 18.41], [-7.81, 2.49, 18.69], [-11.06, -4.67, 7.55], [-11.95, 0.3, 7.72], [-12.38, -3.13, 7.69], [-10.86, -6.79, 7.56], [-9.01, 0.1, 8.16], [-6.81, -1.79, 8.32], [-10.51, 1.61, 8.3], [-8.89, -1.97, 8.37], [-10.96, -1.96, 8.7], [-8.81, -4.0, 8.89], [-9.09, 2.69, 9.4], [-10.67, -6.16, 9.72], [-10.96, 0.56, 10.24], [-8.76, -1.38, 10.51], [-9.23, -4.97, 10.69], [-10.84, -1.52, 10.71], [-12.93, -1.68, 10.9], [-10.67, -3.55, 11.28], [-7.3, -0.19, 11.48], [-8.89, 3.28, 11.45], [-7.79, -3.8, 11.69], [-8.76, 1.25, 11.97], [-9.7, -6.05, 12.46], [-10.7, -0.92, 12.72], [-7.77, -1.23, 13.22], [-12.61, -3.16, 13.48], [-9.23, 0.19, 13.71], [-7.64, -3.3, 13.7], [-9.74, -3.44, 13.89], [-10.66, 1.67, 14.25], [-11.17, -1.95, 14.43], [-9.57, -5.45, 14.5], [-7.79, 1.41, 14.69], [-12.64, -0.52, 14.98], [-9.68, -0.9, 15.44], [-7.54, -2.7, 15.69], [-11.7, -2.97, 16.14], [-9.37, -4.98, 16.55], [-13.08, -1.51, 16.81], [-11.5, -5.08, 16.67], [-9.76, 1.71, 16.85], [-7.53, -0.16, 17.17], [-7.96, -3.86, 17.54], [-9.63, -0.25, 17.46], [-11.64, -0.35, 17.78], [-9.26, -2.25, 18.0], [-6.39, -2.71, 18.21], [-11.28, -4.07, 18.4], [-4.94, 0.73, 30.66], [-6.18, 4.92, 30.28], [-7.33, 1.42, 30.85], [-5.38, -1.49, 29.86], [-6.14, 2.38, 28.69], [-4.28, -0.25, 27.93], [-5.86, 4.73, 27.91], [-6.71, 0.38, 27.3], [-7.47, 4.2, 26.06], [-5.57, 1.55, 25.41], [-4.0, -0.43, 25.43], [-5.28, 3.91, 24.79], [-5.58, -0.98, 23.55], [-6.86, 3.37, 22.91], [-5.3, 1.38, 22.93], [-3.39, -1.25, 22.26], [-6.92, 0.87, 21.1], [-4.99, -1.8, 20.43], [-6.49, 3.29, 20.43], [-4.85, 0.61, 19.74], [-2.22, 2.48, 30.66], [-3.46, 6.67, 30.28], [-4.61, 3.17, 30.85], [-2.66, 0.26, 29.86], [-3.42, 4.12, 28.69], [-1.55, 1.5, 27.93], [-3.13, 6.47, 27.91], [-3.99, 2.13, 27.3], [-4.74, 5.95, 26.06], [-2.85, 3.3, 25.41], [-1.28, 1.32, 25.43], [-13.45, -1.33, 24.77], [-2.88, 0.76, 23.55], [-4.16, 5.09, 22.88], [-2.58, 3.11, 22.94], [-0.74, 0.44, 22.25], [-4.18, 2.6, 21.08], [-2.42, -0.15, 20.18], [-3.92, 4.99, 20.33], [-2.1, 2.2, 19.83], [-10.38, -2.76, 30.66], [-11.63, 1.43, 30.28], [-12.77, -2.07, 30.85], [-10.82, -4.98, 29.86], [-11.58, -1.12, 28.69], [-9.72, -3.74, 27.93], [-11.3, 1.23, 27.91], [-12.16, -3.11, 27.3], [-12.91, 0.71, 26.06], [-11.01, -1.94, 25.41], [-9.45, -3.92, 25.43], [-10.73, 0.41, 24.77], [-11.03, -4.5, 23.54], [-12.31, -0.19, 22.84], [-10.71, -2.13, 22.95], [-8.82, -4.83, 22.29], [-12.3, -2.75, 21.11], [-10.4, -5.52, 20.44], [-11.96, -0.43, 20.24], [-10.02, -3.12, 20.11], [-7.66, -1.01, 30.66], [-8.9, 3.17, 30.28], [-10.05, -0.33, 30.85], [-8.1, -3.23, 29.86], [-8.86, 0.63, 28.69], [-7.0, -2.0, 27.93], [-8.58, 2.98, 27.91], [-9.44, -1.36, 27.3], [-10.19, 2.45, 26.06], [-8.29, -0.2, 25.41], [-6.73, -2.18, 25.43], [-8.0, 2.16, 24.79], [-8.3, -2.75, 23.54], [-9.57, 1.6, 22.89], [-8.02, -0.39, 22.93], [-6.11, -3.01, 22.3], [-9.59, -0.94, 21.05], [-7.66, -3.57, 20.49], [-9.3, 1.42, 20.34], [-7.47, -1.05, 19.6]], "relaxed_positions_A": [[-7.2, 2.31, 7.55], [-4.92, 0.3, 7.72], [-5.35, -3.13, 7.69], [-7.01, 0.19, 7.56], [-1.98, 0.1, 8.16], [-2.95, 5.19, 8.32], [-3.48, 1.61, 8.3], [-5.03, 5.01, 8.37], [-3.93, -1.96, 8.7], [-4.95, 2.99, 8.89], [-2.06, 2.69, 9.4], [-6.81, 0.82, 9.72], [-3.93, 0.56, 10.24], [-4.9, 5.61, 10.51], [-5.38, 2.01, 10.69], [-3.81, -1.52, 10.71], [-5.9, -1.68, 10.9], [-6.81, 3.43, 11.28], [-3.45, 6.79, 11.48], [-1.86, 3.28, 11.45], [-3.94, 3.18, 11.69], [-1.73, 1.25, 11.97], [-5.84, 0.94, 12.46], [-3.67, -0.92, 12.72], [-3.9, 5.77, 13.25], [-5.58, -3.17, 13.5], [-2.22, 0.19, 13.77], [-3.81, 3.69, 13.74], [-5.88, 3.55, 13.94], [-3.63, 1.67, 14.34], [-4.13, -1.95, 14.46], [-5.73, 1.54, 14.52], [-0.8, 1.39, 14.74], [-5.6, -0.52, 14.94], [-2.65, -0.87, 15.58], [-3.74, 4.32, 15.79], [-7.75, 3.96, 16.18], [-5.56, 2.01, 16.56], [-6.03, -1.52, 16.64], [-7.64, 1.92, 16.79], [-2.73, 1.72, 16.93], [-0.51, -0.03, 17.41], [-4.21, 3.18, 17.52], [-2.49, -0.31, 17.8], [-4.55, -0.41, 17.67], [-5.62, 4.53, 18.44], [-2.76, 4.22, 18.44], [-7.86, 2.58, 18.74], [-11.06, -4.67, 7.55], [-11.95, 0.3, 7.72], [-12.38, -3.13, 7.69], [-10.86, -6.79, 7.56], [-9.01, 0.1, 8.16], [-6.81, -1.79, 8.32], [-10.51, 1.61, 8.3], [-8.89, -1.97, 8.37], [-10.96, -1.96, 8.7], [-8.81, -4.0, 8.89], [-9.09, 2.69, 9.4], [-10.67, -6.16, 9.72], [-10.96, 0.56, 10.24], [-8.76, -1.38, 10.51], [-9.23, -4.97, 10.69], [-10.84, -1.52, 10.71], [-12.93, -1.68, 10.9], [-10.67, -3.55, 11.28], [-7.3, -0.19, 11.48], [-8.89, 3.28, 11.45], [-7.79, -3.8, 11.69], [-8.76, 1.25, 11.97], [-9.7, -6.05, 12.46], [-10.7, -0.92, 12.72], [-7.79, -1.23, 13.23], [-12.64, -3.16, 13.49], [-9.25, 0.2, 13.73], [-7.67, -3.3, 13.7], [-9.76, -3.42, 13.88], [-10.68, 1.67, 14.27], [-11.2, -1.93, 14.43], [-9.59, -5.44, 14.52], [-7.83, 1.41, 14.73], [-12.69, -0.51, 14.99], [-9.69, -0.9, 15.46], [-7.55, -2.67, 15.69], [-11.71, -2.91, 16.16], [-9.39, -4.99, 16.56], [-13.16, -1.51, 16.82], [-11.52, -5.04, 16.7], [-9.78, 1.72, 16.88], [-7.54, -0.11, 17.21], [-7.99, -3.81, 17.5], [-9.65, -0.23, 17.5], [-11.66, -0.4, 17.8], [-9.27, -2.22, 18.08], [-6.41, -2.7, 18.22], [-11.31, -3.99, 18.43], [-4.97, 0.78, 30.74], [-6.21, 4.97, 30.36], [-7.36, 1.47, 30.94], [-5.41, -1.43, 29.94], [-6.17, 2.43, 28.78], [-4.31, -0.2, 28.01], [-5.89, 4.78, 28.0], [-6.75, 0.43, 27.38], [-7.5, 4.25, 26.14], [-5.6, 1.6, 25.49], [-4.04, -0.38, 25.51], [-5.29, 3.97, 24.86], [-5.6, -0.94, 23.62], [-6.87, 3.41, 22.97], [-5.31, 1.43, 23.0], [-3.41, -1.2, 22.31], [-6.92, 0.88, 21.12], [-5.0, -1.75, 20.45], [-6.5, 3.33, 20.47], [-4.82, 0.64, 19.78], [-2.25, 2.53, 30.74], [-3.49, 6.72, 30.36], [-4.64, 3.22, 30.94], [-2.69, 0.31, 29.94], [-3.45, 4.17, 28.78], [-1.59, 1.55, 28.01], [-3.17, 6.52, 28.0], [-4.02, 2.18, 27.38], [-4.78, 6.0, 26.14], [-2.88, 3.35, 25.49], [-1.31, 1.37, 25.51], [-13.47, -1.27, 24.85], [-2.89, 0.8, 23.62], [-4.18, 5.13, 22.94], [-2.6, 3.16, 23.01], [-0.75, 0.5, 22.32], [-4.19, 2.64, 21.14], [-2.44, -0.1, 20.23], [-3.94, 5.03, 20.37], [-2.07, 2.26, 19.93], [-10.41, -2.71, 30.74], [-11.66, 1.48, 30.36], [-12.8, -2.02, 30.94], [-10.85, -4.93, 29.94], [-11.62, -1.07, 28.78], [-9.75, -3.69, 28.01], [-11.33, 1.29, 28.0], [-12.19, -3.06, 27.38], [-12.94, 0.76, 26.14], [-11.05, -1.89, 25.49], [-9.48, -3.87, 25.51], [-10.75, 0.47, 24.84], [-11.04, -4.46, 23.6], [-12.34, -0.15, 22.9], [-10.73, -2.08, 23.02], [-8.83, -4.8, 22.34], [-12.31, -2.69, 21.16], [-10.44, -5.5, 20.46], [-11.93, -0.38, 20.28], [-10.01, -3.11, 20.2], [-7.69, -0.96, 30.74], [-8.94, 3.22, 30.36], [-10.08, -0.27, 30.94], [-8.13, -3.18, 29.94], [-8.9, 0.68, 28.78], [-7.03, -1.94, 28.01], [-8.61, 3.03, 28.0], [-9.47, -1.31, 27.38], [-10.22, 2.5, 26.14], [-8.32, -0.15, 25.49], [-6.76, -2.12, 25.51], [-8.02, 2.22, 24.86], [-8.31, -2.72, 23.61], [-9.57, 1.63, 22.95], [-8.02, -0.34, 22.99], [-6.13, -2.97, 22.35], [-9.6, -0.92, 21.12], [-7.65, -3.56, 20.52], [-9.32, 1.42, 20.4], [-7.5, -1.08, 19.68]], "largest_force_eV_per_A": 0.028}, "notes_on_the_results": {"warnings": ["TaP has few states at its Fermi level, which its faces, strain or doping can therefore move, and it's calculated without spin–orbit coupling."]}, "run_times": ["structure search with the learned potential PET-MAD and D3 (176 atoms): 288 s on 16 vCPUs (Intel Xeon).", "r²SCAN+rVV10 relaxation of a slab in our DFT code, 7 runs (80 to 176 atoms): 130 to 809 s each on 16 vCPUs (AMD EPYC, Intel Xeon).", "r²SCAN+rVV10 single point of a slab in our DFT code, 3 runs (176 atoms): 430 to 1,154 s each on 60 vCPUs (AMD EPYC, Intel Xeon).", "r²SCAN+rVV10 single point of a slab in our DFT code, 4 runs (80 to 96 atoms): 129 to 242 s each on 16 vCPUs (AMD EPYC)."]}